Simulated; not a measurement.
{"material": "amorphous SiO₂/largely crystalline HfO₂ with an oxide layer of Hg", "family": "dipole layers between amorphous silica and largely crystalline hafnia", "design": {"dopant": "Hg", "codopant": null, "share": 50}, "added_cations_1e14_per_cm2": {"Hg": 7.26}, "method": "Learned potentials made this structure. NEP89 quenched the two films, and PET-MAD relaxed them, and then, with every mass set to 25 u, melted the middle of the stack at 5000 K, held it at 3200 K for 4.5 ps, cooled it to 1400 K in 9 ps and then to 100 K, and relaxed it. r²SCAN at 500 eV (PAW, Γ point, dipole correction) then relaxed it for up to 12 steps, towards 0.12 eV/Å. Atoms tagged 0 stayed where the potentials put them, and those tagged 2 moved as one body. The undoped stacks' and crystalline oxides' values were calculated beforehand in the DFT code, with the same PAW files. A threshold shift is the vacuum step of a blank, which is the same stack with a layer of HfO₂, less this stack's.", "check_against_measurements": "This method missed its check: for six elements, differences between mean shifts were 0.32 V off, where 0.25 was allowed and predicting no change gives 0.44. That supports a large change's direction, and not its size. The other quantities are unchecked. No measured shift was compared for Hg.", "limits": "There is no silicon channel, gate metal or fixed charge, and the layer was put at the interface by hand. The potentials have no explicit long-range electrostatics. PET-MAD's energies favour large dipoles more than r²SCAN's do, so it probably exaggerates differences between layers. The slab's free faces can set its gap. The melt's height is fixed by an assumed volume for each oxide, which the added thickness mostly repeats.", "note": "This is one small glass. Its step scatters from glass to glass by 0.6 to 1.2 V, depending on the layer, so only the mean of many is a prediction. A state's shares are as the DFT code divides it among the atoms, and another division would give other shares.", "zero_of_the_shifts": "The blank only adds HfO₂ to HfO₂, which should shift nothing, yet its vacuum step lies 0.26 ± 0.05 V from that of the stack with no layer, for an unknown cause. So the zero of these shifts is unsure by about that much, and those from the blank were mostly more negative than the measured ones.", "r2SCAN": {"vacuum_step_hafnia_less_silica_eV": -1.323, "slab_gap_eV": 2.028, "highest_filled_state_shares": {"O": 0.93, "Si": 0.01, "Hf": 0.04, "Hg": 0.03}, "lowest_empty_state_shares": {"O": 0.49, "Si": 0.02, "Hf": 0.03, "Hg": 0.46}, "threshold_shift_V": -0.621, "largest_force_left_eV_per_angstrom": 0.098, "dopants": {"Hg": {"effective_coordination_number": 2.52, "oxygen_bond_angstrom": 2.094, "share_of_its_oxygens_on_Si": 0.62, "share_of_its_oxygens_on_Hf": 0.44}}, "Si_O_Si_bridges": 41, "oxygens_on_one_Si": 14, "O_O_bonds": 0}, "structure_from_the_learned_potentials": {"cell_angstrom": [10.5, 10.5, 29.0], "elements": "O O O O O Si Si O Si Si Si Si O O O O O O Si O O O Si O Si Si O Si Si O O O O O O Si O O O O Si O O O O Si Si Si O O O Si Si Si O O O O O O O Si O O O Si O O Si Si O O Hf Hf O Hf Hf O Hf O O O O O Hf O O O O Hf O O Hf Hf Hf Hf Hf O Hf O O Hf Hf O O O O O O O O Hf O O Hf O Hf O O O O O Hf O O Hf O O O O O Hf O O O O Hf O Hf O O O Hf O O Hg Hg O O Hg O O O Hg O Hg Hg O Hg Hg", "tags": "1110001010101101001111000100110001011100111010110101001111011100011100002121211222111211111221211111222121112222222222212111111221222111211212221111111111111111", "positions_angstrom": [[7.378, 0.834, 9.576], [1.091, 7.978, 9.518], [2.646, 2.207, 12.748], [3.056, 2.138, 5.316], [9.836, 2.84, 7.609], [6.588, 8.017, 8.566], [3.754, 7.004, 12.088], [6.633, 6.939, 7.362], [2.687, 8.198, 9.349], [5.746, 5.693, 6.874], [0.112, 5.995, 15.401], [9.728, 3.36, 6.055], [9.502, 9.959, 10.419], [4.107, 8.617, 15.284], [7.892, 8.933, 8.411], [9.962, 3.735, 12.319], [4.562, 0.267, 6.484], [6.863, 2.815, 7.549], [8.034, 7.059, 10.96], [2.695, 6.721, 13.307], [1.554, 5.646, 16.056], [6.656, 7.288, 10.047], [1.737, 2.535, 6.15], [1.404, 1.349, 7.226], [3.181, 6.99, 6.729], [0.215, 6.641, 9.761], [0.522, 5.616, 8.558], [4.098, 9.515, 7.35], [10.478, 0.618, 11.043], [1.338, 0.089, 11.723], [2.936, 9.624, 8.502], [5.341, 8.984, 8.239], [10.031, 4.957, 6.18], [7.615, 2.817, 11.392], [1.696, 6.51, 6.328], [8.773, 2.665, 12.51], [9.522, 1.252, 12.229], [0.508, 5.922, 11.206], [3.284, 7.019, 8.364], [5.412, 4.876, 8.235], [2.205, 0.697, 13.002], [0.389, 1.617, 9.795], [3.457, 10.171, 13.246], [1.871, 3.975, 6.919], [5.776, 0.879, 11.652], [6.883, 3.196, 5.954], [4.609, 9.207, 13.826], [9.959, 5.346, 12.316], [3.531, 8.483, 6.228], [10.425, 5.775, 13.799], [0.426, 2.668, 5.194], [3.968, 9.677, 16.521], [5.512, 3.273, 8.349], [0.095, 1.511, 8.182], [8.118, 2.78, 14.035], [9.163, 7.041, 9.783], [8.423, 5.722, 11.852], [4.341, 5.571, 11.573], [6.562, 4.777, 5.825], [2.438, 10.155, 16.626], [1.206, 0.683, 14.292], [8.496, 10.23, 9.153], [9.449, 0.382, 8.084], [4.343, 6.039, 6.149], [8.344, 2.953, 5.347], [6.585, 1.802, 10.637], [5.538, 2.775, 9.865], [4.901, 7.956, 12.821], [0.892, 5.282, 7.02], [4.426, 1.811, 6.107], [4.299, 2.592, 7.53], [5.72, 2.302, 5.259], [7.317, 1.817, 23.376], [0.308, 2.84, 19.714], [2.064, 0.674, 23.795], [0.278, 8.013, 19.654], [3.816, 1.824, 23.375], [5.557, 4.235, 20.068], [5.62, 0.271, 18.538], [2.061, 5.927, 23.803], [0.314, 3.077, 21.797], [9.064, 8.367, 23.744], [5.471, 5.178, 16.015], [0.256, 4.077, 18.119], [3.763, 2.766, 19.699], [5.569, 0.673, 23.798], [1.965, 1.713, 20.01], [3.772, 6.513, 18.013], [0.185, 9.409, 18.21], [7.291, 2.831, 19.684], [9.067, 1.707, 19.94], [0.311, 5.602, 21.988], [3.812, 7.077, 23.373], [1.886, 0.25, 18.503], [9.064, 9.735, 22.266], [5.479, 5.331, 18.285], [7.294, 8.033, 19.669], [2.018, 4.252, 20.076], [9.05, 5.401, 18.427], [8.993, 9.465, 20.135], [9.062, 5.925, 23.806], [0.313, 1.82, 23.376], [5.565, 9.738, 22.27], [0.291, 1.445, 18.111], [5.564, 5.929, 23.802], [7.422, 9.339, 18.046], [0.231, 6.597, 18.167], [5.586, 6.853, 19.775], [7.316, 0.352, 21.978], [5.563, 3.116, 23.75], [9.065, 3.112, 23.758], [2.063, 9.741, 22.267], [2.061, 8.368, 23.739], [0.313, 8.328, 21.786], [7.314, 7.074, 23.375], [0.313, 0.355, 21.98], [9.064, 4.484, 22.283], [7.323, 3.075, 21.797], [5.56, 8.37, 23.745], [2.134, 9.414, 20.033], [3.815, 8.329, 21.787], [7.32, 4.13, 18.113], [2.01, 5.436, 18.292], [2.062, 6.902, 19.801], [10.174, 7.632, 15.544], [9.063, 0.275, 18.48], [5.189, 0.243, 16.483], [7.319, 8.324, 21.788], [3.813, 5.602, 21.99], [4.27, 9.048, 18.016], [3.817, 0.355, 21.982], [5.564, 4.49, 22.28], [2.066, 3.115, 23.75], [8.133, 8.17, 12.103], [9.055, 4.239, 20.121], [5.579, 1.736, 19.995], [0.312, 7.076, 23.372], [7.297, 1.377, 18.197], [3.838, 7.91, 19.636], [9.063, 0.668, 23.796], [3.308, 7.949, 10.82], [7.316, 5.601, 21.989], [2.061, 4.488, 22.279], [3.816, 3.077, 21.793], [7.316, 6.638, 17.942], [3.489, 3.85, 12.095], [6.927, 9.726, 11.866], [3.752, 1.132, 18.453], [5.633, 9.429, 20.128], [8.282, 7.962, 16.46], [6.048, 9.888, 14.048], [9.091, 0.727, 16.263], [3.768, 4.032, 18.13], [6.803, 4.072, 14.965], [8.988, 6.912, 19.884], [7.411, 0.237, 15.248], [3.806, 5.944, 14.908], [9.378, 5.139, 16.142], [0.576, 9.422, 14.985], [9.688, 2.829, 16.202]]}, "structure_after_r2SCAN": {"cell_angstrom": [10.5, 10.5, 29.0], "elements": "O O O O O Si Si O Si Si Si Si O O O O O O Si O O O Si O Si Si O Si Si O O O O O O Si O O O O Si O O O O Si Si Si O O O Si Si Si O O O O O O O Si O O O Si O O Si Si O O Hf Hf O Hf Hf O Hf O O O O O Hf O O O O Hf O O Hf Hf Hf Hf Hf O Hf O O Hf Hf O O O O O O O O Hf O O Hf O Hf O O O O O Hf O O Hf O O O O O Hf O O O O Hf O Hf O O O Hf O O Hg Hg O O Hg O O O Hg O Hg Hg O Hg Hg", "tags": "1110001010101101001111000100110001011100111010110101001111011100011100002121211222111211111221211111222121112222222222212111111221222111211212221111111111111111", "positions_angstrom": [[7.339, 0.83, 9.543], [1.055, 8.004, 9.454], [2.654, 2.175, 12.491], [3.056, 2.138, 5.316], [9.836, 2.84, 7.609], [6.588, 8.017, 8.566], [3.704, 6.989, 12.021], [6.633, 6.939, 7.362], [2.654, 8.205, 9.322], [5.746, 5.693, 6.874], [-0.085, 6.12, 15.324], [9.728, 3.36, 6.055], [9.45, 9.976, 10.425], [3.9, 8.629, 15.184], [7.892, 8.933, 8.411], [10.002, 3.757, 12.25], [4.562, 0.267, 6.484], [6.863, 2.815, 7.549], [8.004, 7.045, 10.93], [2.612, 6.668, 13.198], [1.349, 5.75, 15.982], [6.626, 7.287, 10.037], [1.737, 2.535, 6.15], [1.404, 1.349, 7.226], [3.181, 6.99, 6.729], [0.184, 6.67, 9.724], [0.522, 5.616, 8.558], [4.098, 9.515, 7.35], [10.445, 0.621, 11.03], [1.303, 0.026, 11.653], [2.936, 9.624, 8.502], [5.341, 8.984, 8.239], [10.031, 4.957, 6.18], [7.663, 2.836, 11.324], [1.696, 6.51, 6.328], [8.796, 2.711, 12.47], [9.533, 1.278, 12.235], [0.487, 5.977, 11.172], [3.284, 7.019, 8.364], [5.412, 4.876, 8.235], [2.218, 0.69, 12.861], [0.366, 1.624, 9.792], [3.472, 10.179, 13.1], [1.871, 3.975, 6.919], [5.849, 0.921, 11.709], [6.883, 3.196, 5.954], [4.536, 9.173, 13.766], [9.932, 5.367, 12.252], [3.531, 8.483, 6.228], [10.323, 5.831, 13.733], [0.426, 2.668, 5.194], [3.73, 9.723, 16.387], [5.512, 3.273, 8.349], [0.095, 1.511, 8.182], [8.125, 2.9, 13.975], [9.131, 7.061, 9.751], [8.39, 5.69, 11.777], [4.316, 5.589, 11.455], [6.562, 4.777, 5.825], [2.191, 10.163, 16.511], [1.254, 0.742, 14.17], [8.476, 10.241, 9.139], [9.449, 0.382, 8.084], [4.343, 6.039, 6.149], [8.344, 2.953, 5.347], [6.608, 1.815, 10.625], [5.533, 2.77, 9.866], [4.846, 7.905, 12.79], [0.892, 5.282, 7.02], [4.426, 1.811, 6.107], [4.299, 2.592, 7.53], [5.72, 2.302, 5.259], [7.049, 1.915, 23.229], [0.06, 2.935, 19.58], [1.796, 0.772, 23.649], [0.025, 8.1, 19.521], [3.549, 1.922, 23.229], [5.311, 4.332, 19.918], [5.345, 0.378, 18.384], [1.793, 6.026, 23.657], [0.046, 3.175, 21.65], [8.796, 8.465, 23.598], [5.306, 5.169, 15.911], [-0.014, 4.14, 17.923], [3.496, 2.863, 19.552], [5.301, 0.772, 23.652], [1.716, 1.794, 19.884], [3.545, 6.621, 17.867], [-0.076, 9.489, 18.072], [7.032, 2.924, 19.541], [8.81, 1.809, 19.804], [0.044, 5.701, 21.842], [3.544, 7.176, 23.227], [1.641, 0.33, 18.371], [8.797, 9.833, 22.12], [5.249, 5.433, 18.161], [7.037, 8.128, 19.534], [1.729, 4.344, 19.915], [8.775, 5.519, 18.285], [8.725, 9.566, 19.993], [8.794, 6.024, 23.66], [0.046, 1.918, 23.23], [5.298, 9.836, 22.124], [0.058, 1.527, 18.002], [5.296, 6.028, 23.656], [7.2, 9.423, 17.886], [-0.024, 6.691, 18.039], [5.334, 6.946, 19.656], [7.049, 0.45, 21.832], [5.296, 3.214, 23.604], [8.797, 3.21, 23.612], [1.796, 9.839, 22.12], [1.793, 8.467, 23.592], [0.045, 8.427, 21.64], [7.047, 7.172, 23.229], [0.045, 0.454, 21.834], [8.796, 4.582, 22.137], [7.056, 3.173, 21.651], [5.292, 8.468, 23.598], [1.88, 9.502, 19.891], [3.547, 8.428, 21.64], [7.078, 4.209, 17.953], [1.785, 5.546, 18.132], [1.818, 6.996, 19.65], [10.011, 7.766, 15.376], [8.812, 0.384, 18.359], [4.925, 0.312, 16.319], [7.051, 8.422, 21.642], [3.545, 5.7, 21.844], [4.041, 9.143, 17.893], [3.55, 0.454, 21.836], [5.296, 4.588, 22.134], [1.798, 3.213, 23.604], [8.082, 8.13, 12.103], [8.807, 4.339, 19.968], [5.306, 1.835, 19.838], [0.044, 7.174, 23.226], [7.036, 1.463, 18.06], [3.588, 7.996, 19.507], [8.795, 0.767, 23.65], [3.252, 7.973, 10.798], [7.048, 5.7, 21.843], [1.793, 4.586, 22.133], [3.548, 3.175, 21.647], [7.075, 6.751, 17.818], [3.464, 3.869, 11.947], [6.944, 9.732, 11.875], [3.485, 1.252, 18.281], [5.389, 9.539, 19.975], [8.245, 8.146, 16.446], [6.0, 9.767, 14.04], [8.904, 0.869, 16.171], [3.517, 4.142, 17.994], [6.736, 4.146, 14.889], [8.73, 7.013, 19.751], [7.243, 0.324, 15.194], [3.69, 5.906, 14.797], [9.129, 5.347, 16.032], [0.474, 9.511, 14.799], [9.558, 2.957, 16.163]]}, "run_times": ["melt and quench of 2 cells with the learned potential PET-MAD, 64 runs (160 atoms): 2,447 to 7,797 s each on 4 vCPUs (AMD EPYC, Intel Xeon).", "r²SCAN relaxation, 121 runs (160 atoms): 114 to 1,939 s each on 16 vCPUs (AMD EPYC, Intel Xeon).", "HSE06 single point, 3 runs (160 atoms): 553 to 1,151 s each on 16 vCPUs (AMD EPYC, Intel Xeon)."]}